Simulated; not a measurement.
{"formula": "PdAlTe4", "space_group": "C2/m", "property": "Bader charges", "method": {"name": "r²SCAN+rVV10, with Bader's analysis of the density", "program": "our DFT code", "known_error": "In our tests on over 100 crystals, our DFT code's and VASP's mean charges of an element differed by 0.01 e in the median, and by about 0.3 e at most, in perchlorates, where our DFT code's match a calculation with all the electrons."}, "notes": ["Sites are numbered by element in the order of the structure's list, and are given only where an element's atoms differ by 0.05 e or more.", "A Bader charge is not an oxidation state: in a salt it's usually smaller, and in an alloy it also counts how the atoms share the space.", "Our own script averages the atoms' charges, and gives any maximum of the density on a bond between two like atoms of a non-metal or metalloid to those atoms.", "Electrons between the atoms, as in an electride, count as an atom's unless the density has a maximum there.", "The values leave out spin–orbit coupling."], "structure": {"cell": {"a": 12.806, "b": 4.058, "c": 6.938, "beta": 120.79}, "sites": [["Pd", "2a", 0, 0, 0], ["Al", "2d", 0, 0.5, 0.5], ["Te", "4i", 0.1316, 0, 0.4505], ["Te", "4i", 0.3679, 0, 0.0366]], "relaxed_in": "r²SCAN+rVV10", "starting_structure": "a calculated one from the Alexandria database"}, "values": {"mean_charges_e": {"Pd": -0.13, "Al": 1.89, "Te": -0.44}, "charges_of_unlike_sites_e": {"Te1": -0.59, "Te2": -0.29}, "mean_basin_volumes_Å3": {"Pd": 18.2, "Al": 7.6, "Te": 32.3}}, "ground_state": {"method": "r²SCAN+rVV10", "program": "our DFT code", "energy_above_hull_meV_per_atom": 59, "magnetic_order": "none"}, "run_times": {"this_property": ["Our DFT code, r²SCAN+rVV10 single point with Bader charges (6 atoms, 576 k-points): 17 s on 16 vCPUs (AMD EPYC)."]}}